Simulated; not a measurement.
{"formula": "Cd4P2I3", "space_group": "Pbca", "property": "relaxed structure and ground state", "method": {"name": "vdW-DF2", "program": "VASP 6.6.1", "in_general": "The crystal is relaxed with density functional theory in VASP, a plane-wave PAW code, using vdW-DF2, a nonlocal van der Waals functional, with spin. DFT starts from a learned potential's guess (PET-MAD or PET-OMat) where that lies near the starting structure, and from the starting structure too where the guess goes far. A few collinear magnetic orders are tried wherever a moment survives, and the relaxation keeps the starting symmetry unless such an order lowers it. All this is at 0 K, for perfectly ordered crystals, without zero-point energy, spin–orbit coupling or a Hubbard U. VASP gives the energies, forces and stresses, and our own optimiser moves the atoms and the cell, with the stress corrected for the finite cutoff.", "caveats": ["Spin–orbit coupling, which is left out, may narrow this gap. In our tests on 207 iodides, pooled over methods from PBE and r²SCAN to hybrids and G₀W₀, it took 0.2 eV off the gap in the median, and up to 0.5."]}, "structure": {"cell": {"a": 13.238, "b": 13.46, "c": 13.293}, "sites": [["Cd", "8c", 0.0422, 0.2141, 0.0745], ["Cd", "8c", 0.088, 0.0577, 0.7913], ["Cd", "8c", 0.0951, 0.5157, 0.9317], ["Cd", "8c", 0.2021, 0.594, 0.576], ["P", "8c", 0.052, 0.5468, 0.4534], ["P", "8c", 0.0976, 0.1031, 0.5995], ["I", "8c", 0.0633, 0.7469, 0.6763], ["I", "8c", 0.1831, 0.0768, 0.2488], ["I", "8c", 0.2455, 0.6795, 0.9289]], "relaxed_in": "vdW-DF2", "starting_structure": "a measured one from the Crystallography Open Database", "before_relaxation": {"space_group": "Pbca", "cell": {"a": 12.654, "b": 12.89, "c": 12.725}, "sites": [["Cd", "8c", 0.041, 0.2146, 0.0735], ["Cd", "8c", 0.0881, 0.0579, 0.7902], ["Cd", "8c", 0.0947, 0.5178, 0.9304], ["Cd", "8c", 0.2032, 0.5928, 0.5745], ["P", "8c", 0.0531, 0.5476, 0.452], ["P", "8c", 0.0964, 0.102, 0.5982], ["I", "8c", 0.0631, 0.7485, 0.676], ["I", "8c", 0.1828, 0.0748, 0.247], ["I", "8c", 0.2471, 0.6812, 0.9296]]}}, "values": {"volume_Å3_per_atom": 32.9, "density_g_per_cm3": 5.0, "formation_energy_eV_per_atom": -0.365, "band_gap_eV": 0.95, "least_direct_gap_eV": 0.95, "magnetic_order": "none"}, "measured": ["Measured at an unlisted temperature: a = 12.654 Å, b = 12.890 Å and c = 12.725 Å (Rebbah et al., Acta Crystallographica B, 1980; COD 1001135). The relaxed volume is 14.1% larger. In the measured cell, the relaxed fractional coordinates put every atom within 0.04 Å of its measured place."], "notes_on_the_results": {"notes": ["Relaxed Cd₄P₂I₃: space group Pbca, 72 atoms in the primitive cell, 32.90 Å³ per atom, 5.00 g/cm³", "Neighbours: Cd1 has 2 P at 2.59 and 2.60 Å (168° apart) and 4 I at 3.44 to 3.64 Å [1 more I at 4.07 Å]. Cd2 has 2 P at 2.62 Å (159° apart) and 3 I (1 at 3.27, 1 at 3.30 and 1 at 3.58 Å) [1 more I at 4.05 Å]. Cd3 has 2 P at 2.74 and 2.84 Å, 2 I at 2.97 Å and 1 Cd at 3.13 Å [CdP₂I₂, with angles of 92 to 116°]. Cd4 has 2 P at 2.65 and 2.67 Å (146° apart), 3 I (1 at 3.06, 1 at 3.26 and 1 at 3.67 Å) and 1 Cd at 3.62 Å [1 more I at 4.23 Å]. P1 has 1 P at 2.24 Å and 3 Cd (1 at 2.60, 1 at 2.62 and 1 at 2.65 Å). P2 has 5 Cd at 2.59 to 2.84 Å. I1 has 4 Cd at 3.06 to 3.64 Å. I2 and I3 have 4 Cd at 2.97 to 3.67 Å.", "Formation energy: −0.365 eV per atom, from hcp Cd (space group P6_3/mmc), black P (space group Cmce; measured enthalpies usually start from red P or else from white P, which lies higher) and solid I₂ (space group Cmce).", "Magnetism: no moments survive from a start with parallel spins.", "Band gap (vdW-DF2): 0.95 eV, direct, at Γ. Spin–orbit coupling, which is left out, may narrow this gap. In our tests on 207 iodides, pooled over methods from PBE and r²SCAN to hybrids and G₀W₀, it took 0.2 eV off the gap in the median, and up to 0.5."]}, "run_times": {"this_calculation": ["The learned potential PET-MAD, first guess at the structure, which DFT may not use (72 atoms): 16 s on 4 vCPUs (AMD EPYC).", "VASP, vdW-DF2 single point, 3 runs (72 atoms): from 17 min (2 k-points, spin-polarised, light settings) to 41 min (16 k-points) on 32 vCPUs, summing to 93 min.", "The learned potential PET-OMat, finite-difference Hessian to precondition DFT's relaxation, 2 runs (72 atoms): 15 to 17 s each on 4 vCPUs.", "VASP, vdW-DF2 relaxation, 2 runs (72 atoms, 6 steps): 77 min (2 k-points) and 89 min (4 k-points) on 32 vCPUs.", "VASP, vdW-DF2 single point with band energies (72 atoms, 3×3×3 k-mesh, bands at 60 k-points): 2.9 h on 32 vCPUs (AMD EPYC).", "Together these used 231 vCPU-hours."]}}